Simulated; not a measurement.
{"material": "amorphous SiO₂", "nominal_atomic_percent": {"O": 66.67, "Si": 33.33}, "how_its_cells_were_made": "The learned potential PET-MAD-S 1.6 cooled 6 melts of about 99 atoms (starting temperature 4300 to 4500 K) at 95 to 99 K/ps, with its pressure corrected to DFT's, to 45% of their starting temperature, and then to 300 K in a few ps. VASP, in r²SCAN+rVV10 without spin, then relaxed each glass's atoms and volume at 0 K. Springs kept the hot anions from pairing. So fast a quench leaves more disorder than a real glass has, and the composition may really crystallise or unmix.", "cells": 6, "density": {"method": "The volume that VASP's r²SCAN+rVV10 gave after the learned potential's quench.", "known_error": "It was 4% from the measured density (root mean square) in 45 oxide glasses and dense films.", "g_per_cm3": 2.24}, "thermal_conductivity": {"method": "Calculated by the harmonic theory of Allen and Feldman, in r²SCAN+rVV10 without spin, by our plane-wave PAW DFT code. That relaxed each cell's atoms again at its volume, to 0.003 eV/Å, and found its force constants by perturbation theory, at 500 eV and Γ. They were interpolated to 4×4×4 wavevectors, with the long-ranged forces of the Born charges. A mode's diffusivity sums its couplings to the others by the heat flux, and we gave that sum's delta function a Gaussian's standard deviation of 1.5 meV, which is four spacings of the lower half of the modes. The modes have Bose–Einstein statistics, and the structure is frozen at every temperature. Anharmonicity, the long free paths of sound waves, any electrons' heat and a film's interfaces are left out.", "known_error": "It usually reads low, and it failed its check on films. For about 55 bulk oxide glasses at room temperature, it gave a median 0.8 of the measured value, and 0.65 to 1.1 for eight in ten. About a quarter of those were measured as diffusivities, which we multiplied by our own heat capacities. For 19 oxide and nitride films the median was 0.8 too, but that range was 0.5 to 1.6, and it predicted the changes between one laboratory's films no better than assuming none. In–Zn and In–Ga–Zn oxides read 0.45 to 0.75, and no oxide of Hf or Zr could be checked. Other temperatures are nearly unchecked, and the cold values can be much lower still, as Si₃N₄'s was at 100 K.", "numerical_tests": "In tests on three to fourteen oxide cells each, other k-points, a higher cutoff or HSE06 moved the value at 300 K by under 2%. Twice the atoms moved Al₂O₃'s by 2%, and SiO₂'s by −1 ± 8%. VASP's force constants, with our own sum, agreed within 3% in two cells.", "cautions": ["Some of these results are doubtful; see the notes after them."], "at_300_k_w_per_m_k": 0.999, "its_standard_error_over_the_cells": 0.03, "by_cell_at_300_k_w_per_m_k": {"1": 1.12, "2": 0.92, "3": 0.996, "4": 1.07, "5": 0.959, "6": 0.929}, "thermal_diffusivity_at_300_k_mm2_per_s": 0.611, "by_temperature_w_per_m_k": {"100 K": 0.495, "150 K": 0.691, "200 K": 0.827, "250 K": 0.925, "300 K": 0.999, "400 K": 1.1, "500 K": 1.16, "600 K": 1.21}, "notes_on_the_results": {"cautions": ["In cell 1, some interpolated modes away from Γ are imaginary, and are left out."]}}, "minimum_thermal_conductivity": {"method": "Cahill and Pohl's formula, for comparison, with the speeds of sound from Voigt's averages of VASP's r²SCAN+rVV10 elastic constants. For those a learned potential proposed how the ions follow a strain.", "known_error": "For about 75 oxides and nitrides, the value at 300 K was a median 1.0 times the measured one, and 0.7 to 1.6 for eight in ten. Such cells' Young's moduli average about a fifth under the measured ones, so the speeds are probably a tenth low.", "longitudinal_and_transverse_speeds_km_per_s": [6.22, 3.72], "at_300_k_w_per_m_k": 1.1, "at_high_temperature_w_per_m_k": 1.3}, "thermodynamics": {"method": "Our harmonic sums over the same r²SCAN+rVV10 modes of our DFT code, at constant volume.", "known_error": "They weren't checked against measurements. They leave out anharmonicity, expansion, the glass transition and the configurational entropy.", "heat_capacity_j_per_g_k": {"100 K": 0.254, "150 K": 0.404, "200 K": 0.532, "250 K": 0.639, "300 K": 0.731, "400 K": 0.871, "500 K": 0.968, "600 K": 1.03}, "vibrational_entropy_at_300_k_j_per_k_and_mole_of_atoms": 13.8, "zero_point_energy_mev_per_atom": 105.0}, "vibrations": {"method": "Our sums over the same harmonic r²SCAN+rVV10 modes and Allen–Feldman diffusivities of our DFT code, with the cells pooled. A participation ratio is 1 where all atoms share a mode's energy equally.", "known_error": "They weren't checked against measurements. In four cells of various glasses, VASP's wavenumbers agreed within about 5 cm⁻¹ (root mean square). So small a cell describes the lowest band poorly, and overstates a localised mode's participation ratio.", "columns": ["per cent of the modes", "their mean diffusivity in mm²/s", "per cent of the conductivity at 300 K", "their mean participation ratio at Γ", "per cent of the infrared intensity at Γ, by the Born charges of every cell"], "by_wavenumber_per_cm": {"0 to 100": [5.8, 1.116, 17.7, 0.51, 0.0], "100 to 200": [10.9, 0.949, 27.6, 0.53, 0.1], "200 to 300": [11.5, 0.72, 20.5, 0.5, 0.6], "300 to 400": [13.6, 0.51, 15.4, 0.51, 3.5], "400 to 500": [12.3, 0.348, 8.4, 0.46, 11.8], "500 to 600": [4.9, 0.325, 2.6, 0.44, 2.1], "600 to 700": [4.7, 0.456, 2.8, 0.39, 2.1], "700 to 800": [6.3, 0.365, 2.4, 0.31, 3.2], "800 to 900": [8.0, 0.183, 1.3, 0.24, 6.4], "900 to 1000": [2.6, 0.048, 0.1, 0.08, 9.8], "1000 to 1100": [8.9, 0.153, 0.6, 0.21, 45.5], "1100 to 1200": [7.3, 0.236, 0.6, 0.23, 11.6], "1200 to 1300": [3.3, 0.234, 0.2, 0.13, 3.3]}}, "dielectric_response": {"method": "Perturbation theory in r²SCAN+rVV10 by our DFT code, on a shifted 2×2×2 mesh, with the ions' part from the harmonic modes at Γ. One soft mode can dominate that part in a cell, so these are medians over every cell.", "known_error": "These weren't themselves checked against measurements. In 356 oxide cells both constants were a median 2% above those of a method in VASP, whose static constant erred by about 25% against measured oxides. That one was 1.6 to 1.8 times too high for five of nine films with much La or Zr, and only 0.4 to 0.6 of the four highest measured constants, those of Nb₂O₅, SrTa₂O₆, LaLuO₃ and a bismuth borate.", "electronic_dielectric_constant": 2.16, "static_dielectric_constant": 3.87, "mean_born_charges_e": {"O": -1.61, "Si": 3.22}}, "run_times": ["r²SCAN+rVV10 relaxation, perturbation theory with a field and Allen–Feldman sums in our DFT code, 6 runs (99 atoms): 396 to 470 s each on 16 vCPUs (AMD EPYC)."]}